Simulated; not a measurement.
{"formula": "Ti5Co7", "space_group": "P-3m1", "property": "magnetic moments under pressure", "method": {"name": "r²SCAN, from cells of slightly less and more volume with the shape and atoms relaxed, at 0 K", "program": "dft", "known_error": "In our tests of r²SCAN on three strongly magnetic metals, the net moment's fall with pressure was within 12% of the measured one in two of them, but three times too small in YFe₂, and in 29 crystals whose d ln m/d ln V was 1 or more, another meta-GGA found no magnetic order in half, and typically differed by a factor of two in the rest."}, "notes": ["The remaining notes are on the crystal's structure and ground state.", "r²SCAN puts the magnetic metals Cr, Fe and Co too low in energy beside many of their compounds, so one that has been made can seem unstable, most of all where that element is among its competing phases.", "r²SCAN can give a metal moments that are too large, or that the real one lacks, and can choose the wrong order."], "structure": {"cell": {"a": 4.834, "c": 7.611}, "sites": [["Ti", "1a", 0, 0, 0], ["Ti", "2d", "1/3", "2/3", 0.0668], ["Ti", "2d", "1/3", "2/3", 0.447], ["Co", "1b", 0, 0, 0.5], ["Co", "6i", 0.1721, 0.8279, 0.7469]], "relaxed_in": "r²SCAN", "starting_structure": "a guess, made by putting other elements into another crystal's structure, and relaxing or resizing it with learned potentials"}, "values": {"log_moment_slope_with_log_volume": 2.53, "hydrostatic_bulk_modulus_GPa": 162}, "ground_state": {"method": "r²SCAN", "program": "dft", "energy_above_hull_meV_per_atom": 130, "magnetic_order": "antiferromagnetic"}, "notes_on_the_results": {"notes": ["With 2% less and more volume (steps of 0.02 in ln V), and the shape and atoms relaxed, in the same magnetic order, the pressure changes by +3.37 and −3.10 GPa, which is a bulk modulus of 162 GPa. Each 1% of volume changes a by 0.32% and c by 0.36%.", "The integral of the spin density's size, which is 1.14 μB per atom, changes by −5.23% when squeezed and by +4.90% when stretched, so d ln m/d ln V is 2.53."]}, "run_times": {"this_property": ["r²SCAN relaxation in a fixed cell, 5 runs (24 atoms, 400 k-points, spin-polarised): from 90 s to 3.2 min (both of those: 3 steps) on 16 vCPUs (Intel Xeon), summing to 11 min."]}}